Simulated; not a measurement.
{"formula": "MgZnS2", "space_group": "Pmc2_1", "property": "elastic stiffness", "method": {"name": "r²SCAN, from the stresses under strains of about 1% with the atoms relaxed, at 0 K", "program": "dft", "known_error": "In our tests of r²SCAN on semiconductors and insulators without moments, the bulk modulus was typically 6% from the measured one (167 crystals), and the shear modulus 4%, mostly too high (57)."}, "notes": ["The constants are the independent ones, in Voigt's notation, with x along a and y in the plane of a and b.", "The first three moduli are a polycrystal's, as Hill's means of Reuss's and Voigt's bounds, and they give the sound speeds and the Debye temperature. The hydrostatic bulk modulus is a single crystal's, in the limit of zero pressure. The minimum conductivity is Cahill's estimate of what vibrations alone would carry in the same solid fully disordered, at high temperature, and isn't the crystal's.", "An elastically stable crystal can still have unstable vibrations.", "The remaining notes are on the crystal's structure and ground state.", "The gap in r²SCAN is typically 20 to 30% too narrow, by our tests."], "structure": {"cell": {"a": 3.906, "b": 6.795, "c": 6.368}, "sites": [["Mg", "2a", 0, 0.1708, 0], ["Zn", "2b", 0.5, 0.336, 0.5], ["S", "2a", 0, 0.1737, 0.3853], ["S", "2b", 0.5, 0.3434, 0.8679]], "relaxed_in": "r²SCAN", "starting_structure": "a calculated one from the Alexandria database"}, "values": {"bulk_modulus_GPa": 68.0, "shear_modulus_GPa": 25.9, "young_modulus_GPa": 68.9, "poisson_ratio": 0.33, "elastically_stable": true, "elastic_constants_GPa": {"C11": 106, "C12": 52.3, "C13": 43.1, "C22": 106, "C23": 46.8, "C33": 116, "C44": 24.2, "C55": 21.8, "C66": 23.4}, "density_g_per_cm3": 3.02, "hydrostatic_bulk_modulus_GPa": 68.0, "bulk_modulus_bounds_GPa": [68.0, 68.0], "shear_modulus_bounds_GPa": [25.5, 26.3], "universal_anisotropy_index": 0.15, "bulk_over_shear_modulus": 2.63, "young_moduli_along_x_y_z_GPa": [75.9, 73.6, 90.3], "linear_compressibilities_along_x_y_z_per_TPa": [5.13, 4.79, 4.78], "longitudinal_sound_speed_km_per_s": 5.83, "transverse_sound_speed_km_per_s": 2.93, "mean_sound_speed_km_per_s": 3.28, "debye_temperature_K": 353, "minimum_lattice_thermal_conductivity_W_per_m_K": 0.85}, "ground_state": {"method": "r²SCAN", "program": "dft", "energy_above_hull_meV_per_atom": 26, "magnetic_order": "none"}, "run_times": {"this_property": ["r²SCAN relaxation in a fixed cell for the elastic constants, 6 runs (8 atoms, 120 k-points, 4 steps): 10 to 15 s each on 16 vCPUs (AMD EPYC), summing to 76 s.", "r²SCAN relaxation in a fixed cell for the elastic constants (8 atoms, 120 k-points, 2 steps): 13 s on 4 vCPUs (AMD EPYC).", "Together these used 21 vCPU-minutes."]}}